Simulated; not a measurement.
{"formula": "Ga2S3", "space_group": "P6_1", "property": "Pockels effect", "method": {"name": "r²SCAN perturbation theory for χ⁽²⁾, the Raman tensors, the Born charges and the vibrations at Γ, in a clamped cell at 0 K and at low optical frequency", "program": "The DFT code, with our own scripts for combining those by Veithen, Gonze and Ghosez's formula", "known_error": "In our tests on ten bulk crystals with gaps over 1.5 eV in r²SCAN, a main entry was typically 16% from the measured one and 0.6 to 1.3 times it, but three or four times off against films of AlN and GaN, and other entries were rougher."}, "notes": ["r is in Voigt's notation, with x along a and z along c. Symmetry gives the entries that aren't listed, and all change sign in the inverted crystal.", "Each largest value is over all polarisations of the light and directions of the field. The field's sense, which isn't given, is the one that makes r positive, and its parts' signs follow that.", "A field E changes the refractive index n by −n³rE/2.", "The remaining notes are on the crystal's structure and ground state.", "The gap in r²SCAN is typically 20 to 30% too narrow, by our tests."], "values": {"largest_r_pm_per_V": 4.16, "largest_n3r_pm_per_V": 54.4, "largest_n3r_over_the_permittivity_along_the_field_pm_per_V": 4.98, "of_the_largest_r": {"light_polarised": "along c", "field": "along c", "electrons_part_pm_per_V": 2.51, "ions_part_pm_per_V": 1.65, "clamped_permittivity_along_the_field": 10.9, "vibrations_that_give_most": [{"frequency_cm-1": 88, "part_pm_per_V": 1.68, "kinetic_energy": "74% on S and 26% on Ga"}, {"frequency_cm-1": 301, "part_pm_per_V": -0.72, "kinetic_energy": "74% on S and 26% on Ga"}, {"frequency_cm-1": 227, "part_pm_per_V": 0.57, "kinetic_energy": "85% on S and 15% on Ga"}]}, "r_pm_per_V": {"r33": 4.16, "r13": -1.98, "r51": -1.26, "r41": 0.19}, "electrons_parts_pm_per_V": {"r33": 2.51, "r13": -0.92, "r51": -0.9, "r41": 0.0}, "ions_parts_pm_per_V": {"r33": 1.65, "r13": -1.05, "r51": -0.36, "r41": 0.19}, "refractive_indices_for_light_polarised": {"across c": 2.327, "along c": 2.357}}, "structure": {"cell": {"a": 6.477, "c": 18.14}, "sites": [["Ga", "6a", 0.0055, 0.3316, 0], ["Ga", "6a", 0.0183, 0.364, 0.6636], ["S", "6a", 0.0014, 0.3457, 0.872], ["S", "6a", 0.0149, 0.3337, 0.5363], ["S", "6a", 0.0138, 0.6744, 0.7113]], "relaxed_in": "r²SCAN", "starting_structure": "a calculated one from the Materials Cloud three-dimensional crystals database, as copied in the data set Massive Atomic Diversity"}, "ground_state": {"method": "r²SCAN", "program": "dft", "energy_above_hull_meV_per_atom": 0, "magnetic_order": "none"}, "notes_on_the_results": {"notes": ["The electrons' response keeps r²SCAN's own gap, which is about 2.3 eV on its k-mesh, though a mesh can miss the band edges. The cell is clamped, as above its acoustic resonances, so the part that a piezoelectric strain adds is left out.", "The product n³r is largest for about the same light and field as r.", "The ratio of n³r to the clamped permittivity along the field is largest for about the same light and field as r."]}, "run_times": {"this_property": ["r²SCAN DFPT Raman tensors and χ⁽²⁾ with their ground state (30 atoms, 32 k-points, 72-point k-mesh for the density and further k-points of its own for the field's response): 11 min on 16 vCPUs (AMD EPYC).", "r²SCAN DFPT Γ-point phonons, permittivity and Born charges with their ground state (30 atoms, 50 k-points, further k-points of its own for the field's response): 4.8 min on 16 vCPUs (AMD EPYC).", "Together these used 4.3 vCPU-hours."]}}